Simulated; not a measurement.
{"formula": "KBr2Cl6", "space_group": "C2/c", "property": "electric field gradients and quadrupole couplings", "method": {"name": "r²SCAN+rVV10", "program": "dft", "known_error": "In our tests on 74 crystals, none a known magnet or with a U, 83 quadrupole couplings lay typically 10% from the measured ones, but small ones can be far off, and in four salts with nearly degenerate d orbitals Fe's Mössbauer splittings were mostly 1.6 to 3 times too large."}, "notes": ["The gradients are for atoms at rest. Vzz is the tensor's principal value of largest size. A coupling is the size of eQVzz/h, for the isotope's tabulated quadrupole moment Q (Stone, IAEA, INDC(NDS)-0833, 2021). A site's number counts its element's sites in the structure's order.", "The gradients are those of the magnetic state, whose order, uneven filling of the orbitals or slight distortion can give a site a gradient or an asymmetry that the structure's symmetry forbids. Where it makes a site's atoms differ, the largest is given. An NQR line leaves out the hyperfine field of that order, which would split it.", "The remaining notes are on the crystal's structure and ground state.", "Without a U, r²SCAN+rVV10 can turn an insulating oxide or halide with moments into a metal.", "r²SCAN+rVV10 can give a metal moments that are too large, or that the real one lacks, and can choose the wrong order."], "caution": "Some of these results are doubtful; see the notes after them.", "structure": {"cell": {"a": 11.767, "b": 12.938, "c": 10.434, "beta": 139.53}, "sites": [["K", "4e", 0, 0.0606, 0.25], ["Br", "8f", 0.1162, 0.2887, 0.0138], ["Cl", "8f", 0.1018, 0.1075, 0.0342], ["Cl", "8f", 0.1277, 0.4675, -0.0048], ["Cl", "8f", 0.2241, 0.2702, 0.3837]], "relaxed_in": "r²SCAN+rVV10", "starting_structure": "a calculated one from the Alexandria database"}, "values": {"sites": {"K": {"Vzz_1e21_V_per_m2": 0.52, "asymmetry": 0.97, "isotope": "39K", "quadrupole_coupling_size_MHz": 0.761, "highest_NQR_line_MHz": 0.436}, "Br": {"Vzz_1e21_V_per_m2": 105, "asymmetry": 0.19, "isotope": "79Br", "quadrupole_coupling_size_MHz": 786, "highest_NQR_line_MHz": 395}, "Cl1": {"Vzz_1e21_V_per_m2": 22.8, "asymmetry": 0.21, "Vzz_axis": "towards a neighbouring Br", "isotope": "35Cl", "quadrupole_coupling_size_MHz": 45.1, "highest_NQR_line_MHz": 22.7}, "Cl2": {"Vzz_1e21_V_per_m2": 21.3, "asymmetry": 0.57, "Vzz_axis": "towards a neighbouring Br", "isotope": "35Cl", "quadrupole_coupling_size_MHz": 42.1, "highest_NQR_line_MHz": 22.2}, "Cl3": {"Vzz_1e21_V_per_m2": 52.0, "asymmetry": 0.06, "Vzz_axis": "towards a neighbouring Cl", "isotope": "35Cl", "quadrupole_coupling_size_MHz": 103, "highest_NQR_line_MHz": 51.3}}}, "ground_state": {"method": "r²SCAN+rVV10", "program": "dft", "energy_above_hull_meV_per_atom": 81, "magnetic_order": "ferromagnetic", "kind_of_order_is_decided_in_this_method": false}, "notes_on_the_results": {"notes": ["By Löwdin's projections, Cl1's p orbital along the axis of Vzz holds 1.51 electrons, and the two across it 1.93 each on average; Cl2's p orbital along the axis of Vzz holds 1.49 electrons, and the two across it 1.87 each on average; Cl3's p orbital along the axis of Vzz holds 1.12 electrons, and the two across it 1.98 each on average. These counts move charge from anions to cations, so they compare only between sites with like neighbours, and to about 0.03 electron. In our tests such counts followed large changes of a gradient, but not always those of about 10%.", "At K and Br, a coarser mesh of k-points may change the gradient by up to a quarter, or by 0.04 × 10²¹ V/m² where it is small.", "Where the asymmetry is near 1, Vzz's sign and axis say little.", "The remaining notes are on the crystal's structure and ground state.", "The crystal's relaxation moved far from the starting structure.", "Started from a learned potential's guess instead, DFT relaxes the crystal into another form, with space group C2/c and 27.88 Å³ per atom, which is 6 meV per atom lower, and which the energy above the hull doesn't count.", "The magnetic order is undecided, since the lowest states are too close to rank with confidence."]}, "run_times": {"this_property": ["r²SCAN+rVV10 single point with electric field gradients, 2 runs (18 atoms, spin-polarised): 1.9 min (192 k-points) and 3.1 min (392 k-points) on 16 vCPUs (Intel Xeon).", "r²SCAN+rVV10 single point (18 atoms, 192 k-points, spin-polarised): 79 s on 16 vCPUs (AMD EPYC).", "Together these used 1.7 vCPU-hours."]}}